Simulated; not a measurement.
{"formula": "Y4Al4O11", "space_group": "Pm", "property": "spin–orbit splittings at the band edges", "method": {"name": "r²SCAN with spin–orbit coupling", "program": "dft", "known_error": "In our tests on 11 semiconductors with no atom heavier than tellurium, r²SCAN's split-off energies were typically 5% under the measured ones (in Carrier and Wei, arXiv:cond-mat/0403409), while its gaps are usually too narrow, and its spin splittings have had only one test against measurement (Sakano et al., arXiv:1205.3005)."}, "notes": ["The bands, and so the gap, were made self-consistent with spin–orbit coupling, with no atom moved.", "Coordinates of k are in the reciprocal axes of the conventional cell.", "The remaining notes are on the crystal's structure and ground state.", "The gap in r²SCAN is typically 20 to 30% too narrow, by our tests."], "values": {"r²SCAN_gap_without_the_coupling_eV": 2.27, "r²SCAN_gap_with_the_coupling_eV": 2.27, "valence_top_at": "zone-boundary point k = (0.5, 0.5, −0.5)", "conduction_bottom_at": "near k = (0.47, 0, 0.44)", "valence_spin_splitting_meV": 0, "valence_spin_splitting_coefficient_α_eV_Å": "under 0.05", "conduction_spin_splitting_meV": 14, "conduction_spin_splitting_coefficient_α_eV_Å": 0.1}, "structure": {"cell": {"a": 5.176, "b": 7.346, "c": 5.321, "beta": 90.16}, "sites": [["Y", "1a", 0, 0, 0], ["Y", "1a", 0.4789, 0, 0.5011], ["Y", "1b", 0.4996, 0.5, 0.6038], ["Y", "1b", 0.9801, 0.5, 0.1088], ["Al", "2c", 0.4905, 0.2509, 0.0527], ["Al", "2c", 0.9896, 0.2525, 0.554], ["O", "1a", 0.571, 0, 0.075], ["O", "1a", 0.9085, 0, 0.5735], ["O", "1b", 0.4084, 0.5, 0.0314], ["O", "2c", 0.1967, 0.2087, 0.2599], ["O", "2c", 0.2845, 0.208, 0.7585], ["O", "2c", 0.6969, 0.2939, 0.3463], ["O", "2c", 0.7841, 0.2918, 0.8473]], "relaxed_in": "r²SCAN", "starting_structure": "a calculated one from the Open Quantum Materials Database"}, "ground_state": {"method": "r²SCAN", "program": "dft", "energy_above_hull_meV_per_atom": 81, "magnetic_order": "none"}, "notes_on_the_results": {"notes": ["Without the coupling, neither edge is a threefold level that lies clear of the other bands, so no split-off energy is given.", "Spins at the valence edge: the band's two branches lie within 1 meV of each other. Near the zone-boundary point k = (0.5, 0.5, −0.5) they have no splitting that is linear in k, or one with a coefficient under 0.05 eV Å. The fit gives about 0.009, which is too small to be resolved here.", "Spins at the conduction edge: the band's two branches lie 14 meV apart. The edge lies 0.074 Å⁻¹ from the zone-boundary point k = (0.5, 0, −0.5), where time reversal makes them meet, and 3.9 meV lower than the band there. Near that point they part by 2αk, with a linear coefficient α of 0.10 eV Å roughly along [2 0 3] and next to nothing across it. The spins keep mostly to one axis, along [0 1 0]. Their component along it makes up 100% of their squared length, with each direction of k weighted by its splitting squared. Rashba's pattern makes up 52% of the spins' squared length, with the same weights."]}, "run_times": {"this_property": ["r²SCAN+SOC single point with band energies (19 atoms, 54 k-points, with a search for the band edges over many further k-points): 48 s on 16 vCPUs (AMD EPYC)."]}}